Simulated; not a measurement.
{"formula": "MgRh6Ge3P", "space_group": "P-6m2", "property": "electric field gradients and quadrupole couplings", "method": {"name": "r²SCAN", "program": "dft", "known_error": "In our tests on 74 crystals, 83 quadrupole couplings of various elements lay typically 10% from the measured ones, and within 25% four times in five, though small ones can be far off."}, "notes": ["The gradients are for atoms at rest. Vzz is the tensor's principal value of largest size. A coupling is the size of eQVzz/h, for the isotope's tabulated quadrupole moment Q (Stone, IAEA, INDC(NDS)-0833, 2021). A site's number counts its element's sites in the structure's order."], "caution": "Some of these results are doubtful; see the notes after them.", "values": {"sites": {"Mg": {"Vzz_1e21_V_per_m2": -0.4, "asymmetry": 0.0, "Vzz_axis": "along c", "isotope": "25Mg", "quadrupole_coupling_size_MHz": 1.92, "highest_NQR_line_MHz": 0.577}, "Rh1": {"Vzz_1e21_V_per_m2": 4.0, "asymmetry": 0.44}, "Rh2": {"Vzz_1e21_V_per_m2": -6.8, "asymmetry": 0.42}, "Ge": {"Vzz_1e21_V_per_m2": 9.31, "asymmetry": 0.73, "isotope": "73Ge", "quadrupole_coupling_size_MHz": 44.1, "highest_NQR_line_MHz": 7.02}, "P": {"Vzz_1e21_V_per_m2": 0.85, "asymmetry": 0.0}}}, "structure": {"cell": {"a": 7.12, "c": 3.681}, "sites": [["Mg", "1a", 0, 0, 0], ["Rh", "3j", 0.5303, 0.4697, 0], ["Rh", "3k", 0.201, 0.799, 0.5], ["Ge", "3k", 0.8073, 0.1927, 0.5], ["P", "1c", "1/3", "2/3", 0]], "relaxed_in": "r²SCAN", "starting_structure": "a calculated one, made by putting other elements into a structure from the Materials Project or the Crystallography Open Database and relaxing it with the learned potential PET-OMat"}, "ground_state": {"method": "r²SCAN", "program": "dft", "energy_above_hull_meV_per_atom": 26, "magnetic_order": "none"}, "notes_on_the_results": {"notes": ["At Rh1, Rh2, Ge and P, a coarser mesh of k-points may change the gradient by up to a quarter, or by 0.04 × 10²¹ V/m² where it is small."]}, "run_times": {"this_property": ["r²SCAN single point with electric field gradients, 2 runs (11 atoms): 29 s (686 k-points) and 45 s (1,377 k-points) on 4 vCPUs (AMD EPYC)."]}}